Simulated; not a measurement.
{"formula": "La8FeCo2", "space_group": "C2/m", "property": "Bader charges", "method": {"name": "r²SCAN, with Bader's analysis of the density", "program": "our DFT code", "known_error": "In our tests on over 100 crystals, our DFT code's and VASP's mean charges of an element differed by 0.01 e in the median, and by about 0.3 e at most, in perchlorates, where our DFT code's match a calculation with all the electrons."}, "notes": ["Sites are numbered by element in the order of the structure's list, and are given only where an element's atoms differ by 0.05 e or more.", "A Bader charge is not an oxidation state: in a salt it's usually smaller, and in an alloy it also counts how the atoms share the space.", "Our own script averages the atoms' charges, and gives any maximum of the density on a bond between two like atoms of a non-metal or metalloid to those atoms.", "Electrons between the atoms, as in an electride, count as an atom's unless the density has a maximum there.", "The remaining notes are on the crystal's structure and ground state.", "r²SCAN puts the magnetic metals Cr, Fe and Co too low in energy beside many of their compounds, so one that has been made can seem unstable, most of all where that element is among its competing phases.", "r²SCAN can give a metal moments that are too large, or that the real one lacks, and can choose the wrong order."], "structure": {"cell": {"a": 13.086, "b": 7.328, "c": 7.257, "beta": 90.38}, "sites": [["La", "4i", 0.2034, 0, 0.8815], ["La", "4i", 0.2815, 0, 0.4057], ["La", "8j", 0.0332, 0.2452, 0.2584], ["Fe", "2a", 0, 0, 0], ["Co", "4i", 0.1196, 0, 0.5554]], "relaxed_in": "r²SCAN", "starting_structure": "a calculated one from the Alexandria database"}, "values": {"mean_charges_e": {"La": 0.55, "Fe": -1.45, "Co": -1.46}, "charges_of_unlike_sites_e": {"La1": 0.48, "La2": 0.52, "La3": 0.6}, "mean_basin_volumes_Å3": {"La": 34.5, "Fe": 23.4, "Co": 24.3}}, "ground_state": {"method": "r²SCAN", "program": "our DFT code", "energy_above_hull_meV_per_atom": 178, "magnetic_order": "antiferromagnetic"}, "run_times": {"this_property": ["Our DFT code, r²SCAN single point with Bader charges, 2 runs (22 atoms, 128 k-points, spin-polarised): 2.3 to 3.5 min each on 16 vCPUs (AMD EPYC)."]}}